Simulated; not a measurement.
{"series": "Core levels after a step on several surfaces: first Ti(OiPr)₄ binds at X–H and loses OiPr as iPrOH; and in this step H₂O replaces the grafted group's OiPr with OH, releasing iPrOH", "what_changes": "the surface", "about": "These values are gathered from the members' own records, and the series may have further members that aren't given here. A pair of members is compared in the methods that have both. The methods disagree on it if two put it in opposite orders, each by more than any stated margin, and it's otherwise too close to tell if one is within that margin. Signs are counted likewise. A percentage is null where the mean size is within the margin. Agreement between methods doesn't show that they're right.", "quantities": [{"quantity": "Ti 2p3/2 binding energy from the clean face's vacuum level, in eV", "methods_and_checks": ["Plane-wave PAW DFT in VASP 6.6.1, as the difference of total energies with and without a core hole, corrected on a surface for the hole's periodic images. Each functional takes the same structure, which r²SCAN+rVV10 in our DFT code relaxed, mostly from a learned potential's proposal. Each element's binding energies are tied to one measured line, so the functionals' agreement on their size shows little, and it's their changes between members that test them. The runs have a frozen core, and on our test molecules r²SCAN's 2p shifts of Al, Si, P and S were on average 6 to 7% larger than all-electron PySCF's, by up to 0.6 eV, and some metals' were off by as large a share or more. A small shift whose initial- and final-state parts nearly cancel can be off by a larger one. A member with unlike atoms of an element gives the sort that its note names. Unless the quantity names an element, that atom can be of another element from one member to the next, as the one that binds comes first. Outside metals each face has its own zero, its vacuum level, so a change of binding energy between faces includes that of their potentials, and spectra wouldn't show it as it stands. Members can differ in their site and coverage, and their own records have the known errors."], "members": [{"member": "amorphous InGaZnO₄ with 6.9 OH per nm²", "note": "2p3/2 of Ti in C6H15O3Ti, bonded to 3 O, and to 2 O of the surface; its sort is unchecked against measurements", "r²SCAN": 462.23, "HSE06": 462.47, "PBEsol": 461.82}, {"member": "amorphous Ta₂O₅ with 4.7 OH per nm²", "note": "2p3/2 of Ti in C6H15O3Ti, bonded to 3 O, and to 3 O of the surface; its sort is unchecked against measurements", "r²SCAN": 462.22, "HSE06": 462.43, "PBEsol": 461.83}, {"member": "hydroxylated anatase TiO₂(001), with 4.7 terminal OH per nm²", "note": "2p3/2 of Ti in C6H15O3Ti, bonded to 3 O, and to 2 O of the surface; its own record has a doubt; its sort is unchecked against measurements", "r²SCAN": 463.03, "HSE06": 463.23, "PBEsol": 462.64}, {"member": "hydroxylated monoclinic HfO₂(-111), with 2.3 terminal OH and 2.3 bridging OH per nm²", "note": "2p3/2 of Ti in C6H15O3Ti, bonded to 3 O, and to 2 O of the surface; its sort is unchecked against measurements", "r²SCAN": 462.51, "HSE06": 462.69, "PBEsol": 462.15}], "agreement": {"margin": 0.1, "all methods": {"on_each_member's_sign": {"agree": 4, "disagree": 0}, "on_each_pair's_order": {"agree": 5, "disagree": 0, "too_close_to_tell": 1}}, "HSE06 against r²SCAN": {"on_each_member's_sign": {"agree": 4, "disagree": 0}, "on_each_pair's_order": {"agree": 5, "disagree": 0, "too_close_to_tell": 1}, "mean_difference": 0.208, "mean_absolute_difference_as_percent_of_the_mean_size": 0.0, "mean_absolute_difference_in_changes_between_members_as_percent_of_their_mean_size": 7.0}, "PBEsol against r²SCAN": {"on_each_member's_sign": {"agree": 4, "disagree": 0}, "on_each_pair's_order": {"agree": 5, "disagree": 0, "too_close_to_tell": 1}, "mean_difference": -0.388, "mean_absolute_difference_as_percent_of_the_mean_size": 0.1, "mean_absolute_difference_in_changes_between_members_as_percent_of_their_mean_size": 5.5}}}, {"quantity": "O 1s binding energy from the clean face's vacuum level, in eV", "methods_and_checks": ["Plane-wave PAW DFT in VASP 6.6.1, as the difference of total energies with and without a core hole, corrected on a surface for the hole's periodic images. Each functional takes the same structure, which r²SCAN+rVV10 in our DFT code relaxed, mostly from a learned potential's proposal. Each element's binding energies are tied to one measured line, so the functionals' agreement on their size shows little, and it's their changes between members that test them. The runs have a frozen core, and on our test molecules r²SCAN's 2p shifts of Al, Si, P and S were on average 6 to 7% larger than all-electron PySCF's, by up to 0.6 eV, and some metals' were off by as large a share or more. A small shift whose initial- and final-state parts nearly cancel can be off by a larger one. A member with unlike atoms of an element gives the sort that its note names. Unless the quantity names an element, that atom can be of another element from one member to the next, as the one that binds comes first. Outside metals each face has its own zero, its vacuum level, so a change of binding energy between faces includes that of their potentials, and spectra wouldn't show it as it stands. Members can differ in their site and coverage, and their own records have the known errors."], "members": [{"member": "amorphous InGaZnO₄ with 6.9 OH per nm²", "note": "1s of O in C6H15O3Ti, bonded to C and Ti, and to Ga of the surface; its sort is unchecked against measurements", "r²SCAN": 536.52, "HSE06": 536.57, "PBEsol": 536.56}, {"member": "amorphous Ta₂O₅ with 4.7 OH per nm²", "note": "1s of O in C6H15O3Ti, bonded to H and Ti; its sort is unchecked against measurements", "r²SCAN": 535.39, "HSE06": 535.39, "PBEsol": 535.41}, {"member": "hydroxylated anatase TiO₂(001), with 4.7 terminal OH per nm²", "note": "1s of O in C6H15O3Ti, bonded to C and Ti, and to Ti of the surface; its own record has a doubt; its sort is unchecked against measurements", "r²SCAN": 536.74, "HSE06": 536.82, "PBEsol": 536.8}, {"member": "hydroxylated monoclinic HfO₂(-111), with 2.3 terminal OH and 2.3 bridging OH per nm²", "note": "1s of O in C6H15O3Ti, bonded to H and Ti, and to Hf of the surface; its sort is unchecked against measurements", "r²SCAN": 537.23, "HSE06": 537.26, "PBEsol": 537.21}], "agreement": {"margin": 0.1, "all methods": {"on_each_member's_sign": {"agree": 4, "disagree": 0}, "on_each_pair's_order": {"agree": 6, "disagree": 0}}, "HSE06 against r²SCAN": {"on_each_member's_sign": {"agree": 4, "disagree": 0}, "on_each_pair's_order": {"agree": 6, "disagree": 0}, "mean_difference": 0.04, "mean_absolute_difference_as_percent_of_the_mean_size": 0.0, "mean_absolute_difference_in_changes_between_members_as_percent_of_their_mean_size": 4.5}, "PBEsol against r²SCAN": {"on_each_member's_sign": {"agree": 4, "disagree": 0}, "on_each_pair's_order": {"agree": 6, "disagree": 0}, "mean_difference": 0.025, "mean_absolute_difference_as_percent_of_the_mean_size": 0.0, "mean_absolute_difference_in_changes_between_members_as_percent_of_their_mean_size": 4.5}}}, {"quantity": "C 1s binding energy from the clean face's vacuum level, in eV", "methods_and_checks": ["Plane-wave PAW DFT in VASP 6.6.1, as the difference of total energies with and without a core hole, corrected on a surface for the hole's periodic images. Each functional takes the same structure, which r²SCAN+rVV10 in our DFT code relaxed, mostly from a learned potential's proposal. Each element's binding energies are tied to one measured line, so the functionals' agreement on their size shows little, and it's their changes between members that test them. The runs have a frozen core, and on our test molecules r²SCAN's 2p shifts of Al, Si, P and S were on average 6 to 7% larger than all-electron PySCF's, by up to 0.6 eV, and some metals' were off by as large a share or more. A small shift whose initial- and final-state parts nearly cancel can be off by a larger one. A member with unlike atoms of an element gives the sort that its note names. Unless the quantity names an element, that atom can be of another element from one member to the next, as the one that binds comes first. Outside metals each face has its own zero, its vacuum level, so a change of binding energy between faces includes that of their potentials, and spectra wouldn't show it as it stands. Members can differ in their site and coverage, and their own records have the known errors."], "members": [{"member": "amorphous InGaZnO₄ with 6.9 OH per nm²", "note": "1s of C in C6H15O3Ti, bonded to H, O and 2 C; its sort is unchecked against measurements", "r²SCAN": 291.39, "HSE06": 291.48, "PBEsol": 291.36}, {"member": "amorphous Ta₂O₅ with 4.7 OH per nm²", "note": "1s of C in C6H15O3Ti, bonded to H, O and 2 C; its sort is unchecked against measurements", "r²SCAN": 290.81, "HSE06": 290.88, "PBEsol": 290.83}, {"member": "hydroxylated anatase TiO₂(001), with 4.7 terminal OH per nm²", "note": "1s of C in C6H15O3Ti, bonded to H, O and 2 C; its own record has a doubt; its sort is unchecked against measurements", "r²SCAN": 291.55, "HSE06": 291.66, "PBEsol": 291.51}, {"member": "hydroxylated monoclinic HfO₂(-111), with 2.3 terminal OH and 2.3 bridging OH per nm²", "note": "1s of C in C6H15O3Ti, bonded to H, O and 2 C; its sort is unchecked against measurements", "r²SCAN": 291.31, "HSE06": 291.39, "PBEsol": 291.29}], "agreement": {"margin": 0.1, "all methods": {"on_each_member's_sign": {"agree": 4, "disagree": 0}, "on_each_pair's_order": {"agree": 5, "disagree": 0, "too_close_to_tell": 1}}, "HSE06 against r²SCAN": {"on_each_member's_sign": {"agree": 4, "disagree": 0}, "on_each_pair's_order": {"agree": 5, "disagree": 0, "too_close_to_tell": 1}, "mean_difference": 0.0875, "mean_absolute_difference_as_percent_of_the_mean_size": 0.0, "mean_absolute_difference_in_changes_between_members_as_percent_of_their_mean_size": 5.7}, "PBEsol against r²SCAN": {"on_each_member's_sign": {"agree": 4, "disagree": 0}, "on_each_pair's_order": {"agree": 5, "disagree": 0, "too_close_to_tell": 1}, "mean_difference": -0.0175, "mean_absolute_difference_as_percent_of_the_mean_size": 0.0, "mean_absolute_difference_in_changes_between_members_as_percent_of_their_mean_size": 8.3}}}, {"quantity": "shift from the substrate's own line, of a surface atom that the species has changed, in eV", "methods_and_checks": ["Plane-wave PAW DFT in VASP 6.6.1, as the difference of total energies with and without a core hole, corrected on a surface for the hole's periodic images. Each functional takes the same structure, which r²SCAN+rVV10 in our DFT code relaxed, mostly from a learned potential's proposal. Each element's binding energies are tied to one measured line, so the functionals' agreement on their size shows little, and it's their changes between members that test them. The runs have a frozen core, and on our test molecules r²SCAN's 2p shifts of Al, Si, P and S were on average 6 to 7% larger than all-electron PySCF's, by up to 0.6 eV, and some metals' were off by as large a share or more. A small shift whose initial- and final-state parts nearly cancel can be off by a larger one. A member with unlike atoms of an element gives the sort that its note names. Unless the quantity names an element, that atom can be of another element from one member to the next, as the one that binds comes first. Outside metals each face has its own zero, its vacuum level, so a change of binding energy between faces includes that of their potentials, and spectra wouldn't show it as it stands. Members can differ in their site and coverage, and their own records have the known errors."], "members": [{"member": "amorphous InGaZnO₄ with 6.9 OH per nm²", "note": "1s of surface O bonded to Ga, and to Ti of the species; its sort is unchecked against measurements", "r²SCAN": 0.6, "HSE06": 0.65, "PBEsol": 0.54}, {"member": "amorphous Ta₂O₅ with 4.7 OH per nm²", "note": "1s of surface O bonded to H and Ta, and to Ti of the species; its sort is unchecked against measurements", "r²SCAN": 0.83, "HSE06": 0.81, "PBEsol": 0.72}, {"member": "hydroxylated anatase TiO₂(001), with 4.7 terminal OH per nm²", "note": "1s of surface O bonded to Ti, and to Ti of the species; its own record has a doubt; its sort is unchecked against measurements", "r²SCAN": -0.23, "HSE06": -0.28, "PBEsol": -0.17}, {"member": "hydroxylated monoclinic HfO₂(-111), with 2.3 terminal OH and 2.3 bridging OH per nm²", "note": "4f7/2 of surface Hf bonded to 6 O, and to O of the species; its sort is unchecked against measurements", "r²SCAN": 0.14, "HSE06": 0.15, "PBEsol": 0.12}], "agreement": {"margin": 0.1, "all methods": {"on_each_member's_sign": {"agree": 4, "disagree": 0}, "on_each_pair's_order": {"agree": 6, "disagree": 0}}, "HSE06 against r²SCAN": {"on_each_member's_sign": {"agree": 4, "disagree": 0}, "on_each_pair's_order": {"agree": 6, "disagree": 0}, "mean_difference": -0.0025, "mean_absolute_difference_as_percent_of_the_mean_size": 7.2, "mean_absolute_difference_in_changes_between_members_as_percent_of_their_mean_size": 9.1}, "PBEsol against r²SCAN": {"on_each_member's_sign": {"agree": 4, "disagree": 0}, "on_each_pair's_order": {"agree": 6, "disagree": 0}, "mean_difference": -0.0325, "mean_absolute_difference_as_percent_of_the_mean_size": 13.9, "mean_absolute_difference_in_changes_between_members_as_percent_of_their_mean_size": 15.1}}}]}